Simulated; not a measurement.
{"formula": "AgSnO(PO4)", "space_group": "C2/c", "property": "surface energy and band edges", "of": {"face": "(1 1 0)", "termination": "O, with Ag at 1.35 Å beneath it as cut"}, "method": {"name": "r²SCAN on a slab", "program": "dft"}, "notes": ["The cut isn't flat, but goes round some atoms.", "The cut breaks 15.3 Ag–O (2.45 to 2.63 Å) and 5.1 Sn–O (2.13 Å) bonds per nm², for the two new faces together.", "The slab is bare and stoichiometric. A learned potential (PET-OMat) chose its cut and starting positions, from which r²SCAN relaxed it, with its middle held.", "The values leave out spin–orbit coupling.", "The remaining notes are on the crystal's structure and ground state.", "r²SCAN puts Cu's and Ag's filled d levels too high, so such a compound's gap is typically 0.8 to 1.5 eV too narrow, and can close."], "caution": "Some of these results are doubtful; see the notes after them.", "structure": {"cell": {"a": 6.944, "b": 8.795, "c": 7.253, "beta": 116.1}, "sites": [["Ag", "4e", 0, 0.3363, 0.25], ["Sn", "4a", 0, 0, 0], ["P", "4e", 0, 0.6818, 0.25], ["O", "4e", 0, 0.0827, 0.25], ["O", "8f", 0.0905, 0.2173, 0.6317], ["O", "8f", 0.1779, 0.4233, 0.9006]], "relaxed_in": "r²SCAN", "starting_structure": "a calculated one from the Alexandria database", "slab": {"atoms": 64, "thickness_A": 20.3, "surface_cell": {"a": 5.6, "b": 7.25, "gamma": 105.8}}}, "values": {"surface_energy_J_per_m2": null, "ionisation_energy_eV": null, "electron_affinity_eV": null}, "ground_state": {"method": "r²SCAN", "program": "dft", "energy_above_hull_meV_per_atom": 30, "magnetic_order": "none"}, "notes_on_the_results": {"notes": ["More than 3.5 Å below the face, neighbouring atoms move 0.5 Å against each other as the slab relaxes, so it may no longer be a piece of this crystal. So its figures are unreliable, and none is given as a value."], "on_the_method": {"known_error": "None applies, since it gives no value."}}, "run_times": {"this_property": ["The learned potential PET-OMat, first guess at the structure, which DFT may not use (16 atoms): 7 s on 4 vCPUs (Intel Xeon).", "The learned potential PET-OMat, screening and relaxations of candidate slabs, 3 runs (at most 128 atoms): from 2.4 min (1 face) to 16 min (15 faces) on 16 vCPUs, summing to 23 min.", "r²SCAN relaxation in a fixed cell, 8 runs (cell with vacuum): from 24 s (48 atoms, 9 k-points, 6 steps) to 77 s (96 atoms, 12 k-points, 7 steps) on 16 vCPUs (AMD EPYC), summing to 5.1 min.", "r²SCAN single point, 12 runs: from 11 s (48 atoms, 6 k-points, cell with vacuum) to 56 s (96 atoms, 12 k-points, cell with vacuum) on 16 vCPUs, summing to 4.7 min.", "r²SCAN single point, 2 runs (16 atoms): 12 s (60 k-points) and 19 s (72 k-points) on 4 vCPUs.", "r²SCAN single point with band energies, 4 runs (cell with vacuum): from 58 s (64 atoms, 12 k-points, bands at 29 k-points) to 98 s (96 atoms, 12 k-points, bands at 17 k-points) on 16 vCPUs (AMD EPYC), summing to 4.7 min.", "r²SCAN single point with band energies, 2 runs (16 atoms, bands at 1 k-point): 13 s (48 k-points) and 13 s (45 k-points) on 4 vCPUs (Intel Xeon).", "HSE06 single point with band energies (16 atoms, 48 k-points, bands at 2 k-points): 19 s on 16 vCPUs (AMD EPYC).", "HSE06 single point, 3 runs (cell with vacuum): from 75 s (64 atoms, 4 k-points) to 2.6 min (64 atoms, 6 k-points) on 16 vCPUs (AMD EPYC), summing to 5.1 min.", "Together these used 12 vCPU-hours.", "These runs were for 4 cuts of its faces together."]}}